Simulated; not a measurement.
{"formula": "Fe3Sn", "space_group": "Pm-3m", "property": "Bader charges", "method": {"name": "r²SCAN, with Bader's analysis of the density", "program": "our DFT code", "known_error": "In our tests on over 100 crystals, our DFT code's and VASP's mean charges of an element differed by 0.01 e in the median, and by about 0.3 e at most, in perchlorates, where our DFT code's match a calculation with all the electrons."}, "notes": ["A Bader charge is not an oxidation state: in a salt it's usually smaller, and in an alloy it also counts how the atoms share the space.", "Our own script averages the atoms' charges, and gives any maximum of the density on a bond between two like atoms of a non-metal or metalloid to those atoms.", "Electrons between the atoms, as in an electride, count as an atom's unless the density has a maximum there.", "The values leave out spin–orbit coupling.", "The remaining notes are on the crystal's structure and ground state.", "A real form can lie above another if it is made at high pressure or temperature. DFT can also misrank two forms, as r²SCAN puts rutile above anatase, and hcp Co above bcc.", "r²SCAN puts the magnetic metals Cr, Fe and Co too low in energy beside many of their compounds, so one that has been made can seem unstable, most of all where that element is among its competing phases. r²SCAN puts grey tin, the reference for Sn, about 0.1 eV per atom too far below white tin, the metal (against the real difference in Mehl et al., arXiv:2010.07168). So a metal's formation energy can be about 0.1 eV too high for each Sn atom, as our fit to measured intermetallics also finds, with a wide scatter. That changes its energy above the hull only where elemental Sn is a competing phase.", "r²SCAN can give a metal moments that are too large, or that the real one lacks, and can choose the wrong order."], "structure": {"cell": {"a": 3.825}, "sites": [["Fe", "3c", 0, 0.5, 0.5], ["Sn", "1a", 0, 0, 0]], "relaxed_in": "r²SCAN", "starting_structure": "a calculated one from the Alexandria database"}, "values": {"mean_charges_e": {"Fe": 0.06, "Sn": -0.17}, "mean_basin_volumes_Å3": {"Fe": 12.7, "Sn": 17.9}}, "ground_state": {"method": "r²SCAN", "program": "our DFT code", "energy_above_hull_meV_per_atom": 92, "magnetic_order": "ferromagnetic"}, "notes_on_the_results": {"notes": ["The remaining notes are on the crystal's structure and ground state.", "Another structure of this formula, a measured one (COD 1538363) in space group P6_3/mmc, lies 28 meV per atom below the crystal."]}, "run_times": {"this_property": ["Our DFT code, r²SCAN single point with Bader charges (4 atoms, 3,456 k-points, spin-polarised): 19 s on 4 vCPUs (AMD EPYC)."]}}